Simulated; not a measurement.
{"formula": "Sc3TiIn4", "space_group": "P4/mmm", "property": "relaxed structure and formation energy", "method": {"name": "r²SCAN", "program": "dft", "known_error": "On alloys and other crystals with few anions or none in our tests, it missed measured formation enthalpies by 0.05 eV per atom and volumes by 1.5% on average. Its competing phases and elements may have used any of our builds. Put on one zero, their energies agreed within 0.13 meV per atom in nine of ten, but about one magnetic run in fifty ended in another state."}, "notes": ["A learned potential took the relaxation's first steps, and DFT finished it. No distortion of lower symmetry was looked for, except any that an order of spins or orbitals brings, so the crystal may be unstable against one.", "The hull is built from a list of measured and predicted phases of these elements, in the same method. Most of those were relaxed by a learned potential and then loosely by DFT, which in a few left the potential's cell as it was.", "In our tests the cohesive energies of 22 transition metals missed by 0.4 eV per atom on average, and a compound carries its elements' errors in proportion.", "The states at the Fermi level are averaged over about 0.1 eV.", "A label such as Sc1 counts that element's sites, in the structure's order.", "The formation energy is relative to hcp Sc (ferromagnetic in r²SCAN, unlike the real metal; the moments lower that metal by about 40 meV per Sc atom), ω-Ti (lower in r²SCAN than its usual form) and tetragonal In.", "Our list of phases has no other structure of this formula, so none was compared.", "r²SCAN can give a metal moments that are too large, or that the real one lacks, and can choose the wrong order."], "values": {"formation_energy_eV_per_atom": -0.473, "energy_above_hull_meV_per_atom": 10, "cohesive_energy_eV_per_atom": 3.77, "band_gap_eV": 0.0, "states_at_fermi_level_per_eV_per_atom": 0.46, "unenhanced_sommerfeld_coefficient_mJ_per_K2_per_mol_of_atoms": 1.08, "density_g_per_cm3": 6.21, "volume_Å3_per_atom": 21.47, "magnetic_order": "ferrimagnetic", "kind_of_order_is_decided_in_this_method": true, "net_moment_μB_per_formula_unit": 0.56, "dimensions_of_bonding": 3, "is_polar": false, "nearest_neighbours_Å": {"Ti–In": 3.03, "In–In": 3.13, "Sc–Sc": 3.13}, "neighbours": {"Sc1": "4 Sc at 3.13 Å and 8 In at 3.14 Å [cuboctahedron]", "Sc2": "4 Sc at 3.13 Å and 8 In at 3.14 Å [cuboctahedron]", "Ti": "8 In at 3.03 Å and 4 Ti at 3.13 Å [cuboctahedron]", "In1": "4 In at 3.13 Å and 8 Sc at 3.14 Å [cuboctahedron]", "In2": "4 Ti at 3.03 Å, 4 In at 3.13 Å and 4 Sc at 3.14 Å [cuboctahedron]"}, "lowest_mixture_of_other_formulas": [{"formula": "ScIn", "space_group": "P4/mmm", "share_of_atoms": 0.75, "formation_energy_eV_per_atom": -0.556, "structure_is_from": "the Materials Project"}, {"formula": "TiIn", "space_group": "P4/mmm", "share_of_atoms": 0.25, "formation_energy_eV_per_atom": -0.263, "structure_is_from": "the Materials Project"}], "energy_above_that_mixture_meV_per_atom": 10}, "structure": {"cell": {"a": 3.132, "c": 17.513}, "sites": [["Sc", "1a", 0, 0, 0], ["Sc", "2g", 0, 0, 0.2542], ["Ti", "1b", 0, 0, 0.5], ["In", "2h", 0.5, 0.5, 0.1271], ["In", "2h", 0.5, 0.5, 0.3816]], "relaxed_in": "r²SCAN", "before_relaxation": {"source": "a calculated one from the Alexandria database", "space_group": "P4/mmm", "cell": {"a": 3.146, "c": 17.421}, "sites": [["Sc", "1a", 0, 0, 0], ["Sc", "2g", 0, 0, 0.2575], ["Ti", "1b", 0, 0, 0.5], ["In", "2h", 0.5, 0.5, 0.1283], ["In", "2h", 0.5, 0.5, 0.3841]]}}, "run_times": {"relaxation_and_ground_state": ["The learned potential PET-MAD, first guess at the structure, which DFT may not use (8 atoms): 12 s on 4 vCPUs (AMD EPYC).", "r²SCAN single point, 12 runs (8 atoms): from 10 s (324 k-points, light settings) to 41 s (484 k-points, spin-polarised) on 4 vCPUs (AMD EPYC), summing to 4.9 min.", "r²SCAN single point, 8 runs (16 atoms, spin-polarised, light settings): from 8 s (196 k-points) to 16 s (200 k-points) on 16 vCPUs (AMD EPYC), summing to 95 s.", "r²SCAN relaxation, 3 runs (8 atoms, spin-polarised): from 17 s (484 k-points, 4 steps) to 31 s (288 k-points, 9 steps) on 16 vCPUs (AMD EPYC), summing to 67 s.", "r²SCAN single point with band energies (8 atoms, 484 k-points, bands at 162 k-points, spin-polarised): 17 s on 16 vCPUs (AMD EPYC).", "Together these used 68 vCPU-minutes."]}}